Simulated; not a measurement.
{"formula": "AuGaO2", "space_group": "R-3m", "property": "lattice thermal conductivity", "of": {"temperature_K": 300}, "method": {"name": "the phonons' Boltzmann equation with three-phonon, four-phonon and isotope scattering, and wave-like tunnelling between branches, on forces from r²SCAN", "program": "The DFT code, phono3py 4.13 and FourPhonon 1.3, with our own scripts for the force constants", "known_error": "In our test of r²SCAN near 300 K on 44 crystals that are bonded in three dimensions, it lay typically 13% above single crystals' measured values and 50% above polycrystals', and one in ten was off by a factor of 2."}, "notes": ["The conductivity is a mean over directions, for the perfect lattice as it is at 0 K, whether or not that survives to this temperature.", "The force constants were fitted to the forces in 108 randomly displaced supercells, without the long-range forces of Born charges, for which the crystal's gap in r²SCAN is too narrow.", "The strongest bonds set the cubic forces' share, which says little of a loosely held atom.", "The carriers' medians are weighted by the heat that each mode carries, and that of the free path needn't be the product of the other two. These medians follow whichever modes still carry the heat, so more scattering can raise them.", "Branches are counted from the lowest at each wavevector.", "The phonons' mesh has 3,969 wavevectors, and a listed mode's share of the heat is that of all its equivalent wavevectors together. The modes nearest Γ also stand for the longer waves that the mesh misses, so their shares, and those of the lowest frequencies, depend on the mesh.", "Tunnelling between branches is in the conductivity, and is left out of the shares of the heat and of the medians.", "The grains' walls are taken to scatter every phonon. The values by axis within one grain include tunnelling.", "The crystal is taken as perfectly ordered, and any mixing of its elements on one kind of site, as in a solid solution, would usually lower the conductivity, and greatly if their masses differ widely.", "Wavevectors q are in the reciprocal axes of the conventional cell.", "The values leave out spin–orbit coupling."], "caution": "The crystal's structure or ground state is in some doubt; see the notes after the results.", "values": {"conductivity_W_per_m_K": 23, "conductivity_by_axis_W_per_m_K": {"a": 20, "b": 20, "c": 28}, "isotopically_pure_conductivity_W_per_m_K": 23, "conductivity_in_100_nm_grains_W_per_m_K": 13, "conductivity_by_axis_within_one_100_nm_grain_W_per_m_K": {"a": 13, "b": 13, "c": 12}, "frequency_below_which_heat_is_carried_in_100_nm_grains_cm-1": {"50%": 102, "90%": 276}, "percent_of_heat_by_the_lowest_three_branches_in_100_nm_grains": 55, "lattice_thermal_diffusivity_mm2_per_s": 8.4, "isochoric_heat_capacity_MJ_per_m3_K": 2.74, "heat_carriers": {"median_free_path_nm": 62, "median_speed_km_per_s": 2.7, "median_lifetime_ps": 24, "percent_of_heat_capacity_that_carries_half_the_heat": 2.3}, "frequency_below_which_heat_is_carried_cm-1": {"50%": 79, "90%": 212}, "percent_of_heat_by_frequency_cm-1": {"0 to 50": 31, "50 to 100": 35, "100 to 150": 16, "150 to 200": 7, "200 to 250": 4, "250 to 300": 2, "over 300": 5}, "percent_of_heat_by_branch": {"1": 19, "2": 21, "3": 29, "4": 9, "5": 14, "6": 5, "7 to 12": 4}, "modes_that_carry_the_most_heat": [{"branch": 1, "at": "q = (1/21, 0, 0)", "equivalent_wavevectors": 6, "frequency_cm-1": 10, "speed_km_per_s": 1.7, "lifetime_ps": 1000, "percent_of_heat": 3.0}, {"branch": 3, "at": "q = (1/21, 0, 1/3)", "equivalent_wavevectors": 6, "frequency_cm-1": 44, "speed_km_per_s": 5.5, "lifetime_ps": 97, "percent_of_heat": 2.7}, {"branch": 3, "at": "q = (0, 0, 1/3)", "equivalent_wavevectors": 2, "frequency_cm-1": 39, "speed_km_per_s": 6.5, "lifetime_ps": 170, "percent_of_heat": 2.7}, {"branch": 3, "at": "q = (0, 1/21, 1/3)", "equivalent_wavevectors": 6, "frequency_cm-1": 43, "speed_km_per_s": 5.6, "lifetime_ps": 78, "percent_of_heat": 2.2}, {"branch": 2, "at": "q = (0, 0, 1/3)", "equivalent_wavevectors": 2, "frequency_cm-1": 11, "speed_km_per_s": 1.8, "lifetime_ps": 1300, "percent_of_heat": 1.6}, {"branch": 1, "at": "q = (0, 0, 1/3)", "equivalent_wavevectors": 2, "frequency_cm-1": 11, "speed_km_per_s": 1.8, "lifetime_ps": 1300, "percent_of_heat": 1.6}, {"branch": 3, "at": "q = (1/21, 1/21, 2/3)", "equivalent_wavevectors": 12, "frequency_cm-1": 81, "speed_km_per_s": 5.1, "lifetime_ps": 34, "percent_of_heat": 1.1}, {"branch": 3, "at": "q = (1/21, 0, 0)", "equivalent_wavevectors": 6, "frequency_cm-1": 30, "speed_km_per_s": 4.4, "lifetime_ps": 55, "percent_of_heat": 1.1}], "heat_capacity_weighted_anharmonic_linewidth_percent_of_frequency": 1.4, "cubic_forces_at_classical_thermal_displacements_percent_of_harmonic": 16, "four_phonon_percent_of_heat_carrying_phonons_scattering": 13, "tunnelling_percent_of_conductivity": 1}, "structure": {"cell": {"a": 3.003, "c": 18.48}, "sites": [["Au", "3a", 0, 0, 0], ["Ga", "3b", 0, 0, 0.5], ["O", "6c", 0, 0, 0.1132]], "relaxed_in": "r²SCAN", "starting_structure": "a calculated one from the Open Quantum Materials Database"}, "ground_state": {"method": "r²SCAN", "program": "dft", "energy_above_hull_meV_per_atom": 3, "magnetic_order": "none"}, "notes_on_the_results": {"notes": ["The conductivity would be 26% higher without four-phonon scattering, and 2% lower in the relaxation-time approximation. The rise without four-phonon scattering is more than those collisions' share suggests, partly since it rests on modes with little other scattering, which are sampled coarsely.", "Our own correction for the longest sound waves, which phono3py's mesh samples poorly, gives 8% of the conductivity.", "By the fitted force constants, the lowest optical mode at Γ is 99 cm⁻¹, moving the atoms mostly perpendicular to c, with 53% of its kinetic energy on Ga, 34% on Au and 13% on O; and the lowest mode of the waves that double the cell, at q = (0, 0, 3/2), is 52 cm⁻¹, moving the atoms mostly perpendicular to c, with 72% of its kinetic energy on Ga and 28% on O. A mode can be low because its atoms are heavy, so these shares needn't show which atom is held most loosely.", "A separate calculation of its harmonic spectrum, by frozen waves, found no imaginary mode at its own wavevectors.", "The remaining notes are on the crystal's structure and ground state.", "In r²SCAN, a gap as narrow as this crystal's is often half the real one, or less."]}, "run_times": {"this_property": ["Drawing of randomly displaced supercells: 1 s on 4 vCPUs (AMD EPYC).", "r²SCAN single point, 86 runs: from 7 s (20 atoms, 72 k-points) to 36 s (32 atoms, 140 k-points) on 16 vCPUs (AMD EPYC), summing to 20 min.", "r²SCAN single point, 26 runs: from 15 s (16 atoms, 4×4×4 k-mesh) to 28 s (20 atoms, 60 k-points) on 4 vCPUs (AMD EPYC), summing to 9.3 min.", "phono3py and FourPhonon, phonon Boltzmann transport with three-phonon scattering and randomly sampled four-phonon processes, after a fit of force constants to given forces (4 atoms, 3,969 three-phonon q-points): 5.6 min on 16 vCPUs (AMD EPYC).", "Together these used 7.5 vCPU-hours."]}}